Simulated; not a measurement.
{"formula": "Ta2Rh3Zn", "space_group": "P-3m1", "property": "Bader charges", "method": {"name": "r²SCAN, with Bader's analysis of the density", "program": "our DFT code", "known_error": "In our tests on over 100 crystals, our DFT code's and VASP's mean charges of an element differed by 0.01 e in the median, and by about 0.3 e at most, in perchlorates, where our DFT code's match a calculation with all the electrons."}, "notes": ["Sites are numbered by element in the order of the structure's list, and are given only where an element's atoms differ by 0.05 e or more.", "A Bader charge is not an oxidation state: in a salt it's usually smaller, and in an alloy it also counts how the atoms share the space.", "Our own script averages the atoms' charges, and gives any maximum of the density on a bond between two like atoms of a non-metal or metalloid to those atoms.", "Electrons between the atoms, as in an electride, count as an atom's unless the density has a maximum there.", "The values leave out spin–orbit coupling."], "structure": {"cell": {"a": 4.37, "c": 10.895}, "sites": [["Ta", "1a", 0, 0, 0], ["Ta", "1b", 0, 0, 0.5], ["Ta", "2d", "1/3", "2/3", 0.1628], ["Rh", "2c", 0, 0, 0.2587], ["Rh", "2d", "1/3", "2/3", 0.417], ["Rh", "2d", "1/3", "2/3", 0.8902], ["Zn", "2d", "1/3", "2/3", 0.6565]], "relaxed_in": "r²SCAN", "starting_structure": "a calculated one from the Alexandria database"}, "values": {"mean_charges_e": {"Ta": 1.33, "Rh": -1.0, "Zn": 0.34}, "charges_of_unlike_sites_e": {"Ta1": 1.13, "Ta2": 1.5, "Ta3": 1.34, "Rh1": -0.89, "Rh2": -0.9, "Rh3": -1.2}, "mean_basin_volumes_Å3": {"Ta": 13.4, "Rh": 17.4, "Zn": 11.0}}, "ground_state": {"method": "r²SCAN", "program": "our DFT code", "energy_above_hull_meV_per_atom": 102, "magnetic_order": "none"}, "run_times": {"this_property": ["Our DFT code, r²SCAN single point with Bader charges (12 atoms, 605 k-points): 61 s on 4 vCPUs (Intel Xeon)."]}}